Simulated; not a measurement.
{"formula": "HfAsS", "space_group": "Immm", "property": "phonon-limited electrical resistivity", "method": {"name": "Harmonic phonons and their coupling to the electrons by linear response in PBEsol, with spin–orbit coupling, and then the Boltzmann equation, whose result our own script scales to the converged plasma energy", "program": "dft", "known_error": "In our tests on 16 heavy metals it gave 0.6 to 1.3 times the measured resistivities, and typically 0.85 times."}, "notes": ["The mesh of phonons stands for a supercell 12 Å wide. The electrons' smearing of 0.4 eV, with which the phonons were calculated, can hide a weak charge-density wave. For the sums over the Fermi surface, the phonons and their coupling were interpolated onto a much denser mesh.", "The resistivity that is given without an axis is the inverse of the conductivity's mean over directions, the mean free path is a mean too, and the plasma energy a root mean square.", "In our tests on 19 superconductors, which were without spin–orbit coupling, λ in PBEsol missed the value inferred from experiment by a factor of 1.4 on average.", "It's in PBEsol since we don't run r²SCAN's linear response with spin–orbit coupling."], "caution": "Some of these results are doubtful; see the notes after them.", "values": {"resistivity_300K_microohm_cm": 81, "resistivity_by_axis_300K_microohm_cm": {"a": 35, "b": 220, "c": 250}, "resistivity_rise_300K_percent_per_K": 0.37, "resistivity_77K_microohm_cm": 12, "resistivity_of_8nm_wire_along_best_of_three_axes_300K_microohm_cm": 61, "current_weighted_mean_free_path_300K_nm": 12, "drude_lifetime_300K_fs": 23, "electronic_thermal_conductivity_by_wiedemann_franz_300K_W_per_m_K": 9.0, "plasma_energy_eV": 1.6, "plasma_energy_by_axis_eV": {"a": 2.5, "b": 0.88, "c": 0.88}, "root_mean_square_fermi_speed_1e6_m_per_s": 0.39, "states_of_both_spins_at_fermi_level_per_eV_per_atom": 0.12, "electron_phonon_coupling_lambda": 0.17, "transport_electron_phonon_coupling": 0.18, "phonon_energy_below_which_half_of_the_transport_coupling_lies_meV": 16, "phonon_energy_below_which_half_of_the_resistivity_at_77K_lies_meV": 14}, "structure": {"cell": {"a": 3.61, "b": 5.084, "c": 12.357}, "sites": [["Hf", "4i", 0, 0, 0.3619], ["As", "4g", 0, 0.2361, 0], ["S", "4j", 0.5, 0, 0.2133]], "relaxed_in": "r²SCAN", "starting_structure": "a calculated one from the Alexandria database"}, "ground_state": {"method": "r²SCAN", "program": "dft", "energy_above_hull_meV_per_atom": 0, "magnetic_order": "none"}, "notes_on_the_results": {"notes": ["The ground state is a semimetal, whose bands overlap by under 0.5 eV, so the values depend strongly on where the functional puts the bands' edges. Two such crystals that we compared with measurements got only about a third of their measured resistivities.", "The values aren't for the structure given, but for the one to which it relaxes again in PBEsol without spin–orbit coupling, where its volume is 3.4% smaller.", "The density of states is averaged over much less than 0.1 eV, and a mean over that range differs from it.", "In μΩ cm, the resistivity is 1207 times the transport coupling, λ_tr, over the square of the plasma energy in eV, times 0.95 for how fully 300 K excites the phonons, and times 1.02 for the rest: the current favours the states that scatter least, and the bands change within kT of the Fermi level. The rise with temperature and the value at 77 K are by Ziman's formula, which at 77 K lay 10 to 80% above the full Boltzmann equation in our tests.", "The wire is a square one along a, the best of three directions at right angles, whose walls scatter every electron diffusely. Wires in other directions may differ: in our two tests on cubic metals, they gave up to 7% more in NiAl, and about twice as much in ReO₃.", "The mean free path isn't scaled to the converged plasma energy, and its convergence with the mesh for the Fermi surface wasn't checked. With an eighth of the points on the mesh for the Fermi surface, the resistivity comes out within 1%, and changes by up to 2% along single directions, and the wire's differs by under 1%. The full mesh's density of states is within 3% of the converged one. The phonons' own mesh wasn't refined. The phonons were calculated directly at none of the wavevectors that would double the primitive cell, so an instability there could be missed."]}, "run_times": {"this_property": ["PBEsol single point, 2 runs (6 atoms): 6 s (96 k-points) and 20 s (800 k-points) on 4 vCPUs (Intel Xeon).", "PBEsol relaxation (6 atoms, 320 k-points, 7 steps): 24 s on 4 vCPUs (Intel Xeon).", "PBEsol+SOC DFPT electron–phonon coupling with its ground state, Boltzmann resistivity and Eliashberg equations (6 atoms, 405 k-points, 15-point q-mesh, 7,680-point fine k- and q-mesh): 3.8 h on 60 vCPUs (Intel Xeon).", "Together these used 231 vCPU-hours."]}}